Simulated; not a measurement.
{"series": "The residual resistivity of amorphous Ni–Al–N with about 25 at.% N", "what_changes": "the share of Al, in place of Ni", "about": "These values are gathered from the members' own records, and the series may have further members that aren't given here. A pair of members is compared in the methods that have both. The methods disagree on it if two put it in opposite orders, each by more than any stated margin, and it's otherwise too close to tell if one is within that margin. Signs are counted likewise. A percentage is null where the mean size is within the margin. Agreement between methods doesn't show that they're right.", "quantities": [{"quantity": "the residual resistivity, in µΩ·cm", "methods_and_checks": ["The Kubo–Greenwood formula on plane-wave DFT in VASP, with our own extrapolation from an added scattering rate η to none, in three glasses of about 140 atoms that a learned potential quenched, with their atoms at rest after relaxations by a learned potential and then PBEsol. The cells' scatter leaves a value unsure by several per cent or more, in all the methods alike, so close members' order is unsure. We haven't tested the size of the glass's cell, or the speed of its quench. This method missed its lab check on glasses. r²SCAN (or PBEsol, for one with moments) was off by a factor of 1.5 on average, where our limit for passing is 1.35, against the measured resistivities of 14 amorphous alloys of transition metals with Si, Al or N. It was too low for 12 of them, and sevenfold too low for the richest in Si. It also put two of Ti with Si in the wrong order, among three pairs that differ only in composition. All were of two elements, only one had N, and none had Cu, Ru, Rh, Ir, B, C, O or two transition metals."], "members": [{"member": "15.0 at.% Al", "note": "Its moments began parallel, and its electrons' spins never flip. Unaligned moments or spin–orbit coupling could raise the value. r²SCAN tends to overestimate metals' moments. Up to 4 of a cell's light atoms ended within 1.6 Å of another, and so are bonded to each other.", "PBEsol": 217.0, "r²SCAN": 227.0, "LDA": 217.0}, {"member": "30.0 at.% Al", "note": "Its moments began parallel, and its electrons' spins never flip. Unaligned moments or spin–orbit coupling could raise the value. r²SCAN tends to overestimate metals' moments. Above about 300 µΩ·cm, localisation and the functionals' too small gaps matter, so the true value may be far higher. Its elements have begun to part, on the scale of the whole cell, so the value may depend on the cell's size.", "PBEsol": 280.0, "r²SCAN": 325.0, "LDA": 279.0}, {"member": "45.0 at.% Al", "note": "Above about 300 µΩ·cm, localisation and the functionals' too small gaps matter, so the true value may be far higher. Its elements have begun to part, on the scale of the whole cell, so the value may depend on the cell's size. A relaxation stopped early, with forces of up to 0.26 eV/Å and pressures of up to 0.4 GPa.", "r²SCAN": 357.0, "PBEsol": 338.0, "LDA": 337.0}], "agreement": {"margin": 10.0, "all methods": {"on_each_member's_sign": {"agree": 3, "disagree": 0}, "on_each_pair's_order": {"agree": 3, "disagree": 0}}, "r²SCAN against PBEsol": {"on_each_member's_sign": {"agree": 3, "disagree": 0}, "on_each_pair's_order": {"agree": 3, "disagree": 0}, "mean_difference": 24.7, "mean_absolute_difference_as_percent_of_the_mean_size": 8.9, "mean_absolute_difference_in_changes_between_members_as_percent_of_their_mean_size": 28.9}, "LDA against PBEsol": {"on_each_member's_sign": {"agree": 3, "disagree": 0}, "on_each_pair's_order": {"agree": 3, "disagree": 0}, "mean_difference": -0.667, "mean_absolute_difference_as_percent_of_the_mean_size": 0.2, "mean_absolute_difference_in_changes_between_members_as_percent_of_their_mean_size": 0.8}}}]}